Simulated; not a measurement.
{"formula": "Y5Sb2Te2", "space_group": "Cmce", "property": "plasma frequency and Fermi velocity", "method": {"name": "r²SCAN+rVV10", "program": "The DFT code and BoltzTraP2 26.3.1", "known_error": "In our tests on 28 metals, its plasma frequencies missed the measured ones by 13% in the median and were mostly too high, most of all in the magnets Fe and FeSn, at 1.7 and 2.6 times the measured."}, "notes": ["BoltzTraP2 interpolated the bands from 1313 irreducible k-points. The sums over the Fermi surface are at 300 K, without spin–orbit coupling. The plasma frequency is Drude's, unscreened. All electrons are taken to have one mean free path λ, which isn't calculated. Correlations that make electrons heavier are left out.", "These are the figures of the magnetic order that is given, and can change much with that order."], "caution": "The crystal's structure or ground state is in some doubt; see the notes after the results.", "values": {"plasma_frequency_eV": 1.72, "rms_fermi_velocity_1e5_m_per_s": 2.12, "resistivity_times_mean_free_path_1e-16_ohm_m2": 39.3, "lowest_plasma_frequency_eV": 1.69, "highest_plasma_frequency_eV": 1.77, "resistivity_times_mean_free_path_along_best_axis_1e-16_ohm_m2": 37.2, "resistivity_times_mean_free_path_along_worst_axis_1e-16_ohm_m2": 41.6, "spin_polarisation_of_current_percent": -11}, "structure": {"cell": {"a": 15.266, "b": 8.065, "c": 8.088}, "sites": [["Y", "4a", 0, 0, 0], ["Y", "16g", 0.1348, 0.1576, 0.3421], ["Sb", "8f", 0, 0.1451, 0.6434], ["Te", "8d", 0.1997, 0, 0]], "relaxed_in": "r²SCAN+rVV10", "starting_structure": "a calculated one from the Alexandria database"}, "ground_state": {"method": "r²SCAN+rVV10", "program": "dft", "energy_above_hull_meV_per_atom": 85, "magnetic_order": "ferromagnetic", "kind_of_order_is_decided_in_this_method": false}, "notes_on_the_results": {"notes": ["The plasma frequency is 1.77 eV along b, 1.71 along a and 1.69 along c, with a root mean square of 1.72.", "The resistivity times λ is 37.2 × 10⁻¹⁶ Ω m² along b, 39.3 along c and 41.6 along a, with a harmonic mean of 39.3.", "The mean plasma frequency is 1.15 eV for the majority spin and 1.28 eV for the minority spin, which add in squares. In these sums the two spins have 0.20 and 0.50 states per eV and atom, with root-mean-square velocities of 2.65 and 1.87 × 10⁵ m/s. With one relaxation time, the current's spin polarisation is 11%, in favour of the minority spin.", "The remaining notes are on the crystal's structure and ground state.", "The magnetic order is undecided, since the lowest states are too close to rank with confidence. DFT often gives a metal weak moments that the real one lacks, so this one's may not be real."]}, "run_times": {"this_property": ["r²SCAN+rVV10 single point with band energies, 10 runs (18 atoms, 200 k-points, spin-polarised): from 58 s (bands at 36 k-points) to 3.5 min (bands at 320 k-points) on 16 vCPUs, summing to 19 min.", "BoltzTraP2, band interpolation and Boltzmann transport, 5 runs (18 atoms): from 5 s (18 bands, 36 irreducible k-points) to 11 s (19 bands, 1,313 irreducible k-points) on 4 vCPUs (Intel Xeon), summing to 33 s.", "Together these used 5.0 vCPU-hours."]}}